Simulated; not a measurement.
{"material": "Cr(110) on Ti₂N(110) (anti-rutile structure)", "family": "metal films on conducting carbides and nitrides", "design": {"metal": "Cr(110)", "substrate": "Ti2N(110)"}, "interface": "Cr(110) on Ti₂N(110) (anti-rutile structure)", "metal_structure": "bcc", "model": "A clean film on a clean face, at 0 K. It is strained to a common cell with at least six of its atoms to a layer, and never to a smaller one or a multiple of that, even where the two lattices match, so it usually meets the face at many different sites. The work of adhesion is the work to part them, or twice the metal's surface energy if that is less. The contact angle follows from it by the Young–Dupré equation.", "method": "r²SCAN+rVV10 with PAW at 450 eV, in our DFT code. The learned potential PET-MAD searched for the face's reconstruction and the film's placing, and DFT relaxed the lowest that it found, with the ceramic's lower half held and the film's outer layers rigid. There is no dipole correction. Each material's crystal and surface energy, and an insulator's band edges, were calculated once beforehand, and aren't among this design's timed runs.", "check_against_measurements": {"summary": "The work of adhesion was compared with published wetting, mostly read at second hand (Samsonov 1980, Xiao 1996, Nicholas 1998, Frage 2002, and others). Nearly all is of liquid drops, whose works were divided by 0.78, the median ratio of the liquids' measured tensions to the calculated surface energies. Only six pairs on these crystals were scored, too few for a verdict. Changes between Ag, Cu, Co and Ni on TiN were 0.89 J/m² off, against 1.68 for predicting none. The one change of substrate was 2.7 J/m² off, against a single doubtful angle for Co on ZrN, so the least change is supported only for a change of metal. On TiN and TiC, Ag, Cu, Co and Sn came out 0.5 to 1.2 J/m² too high. Pairs that reacted in the laboratory or were disputed were left out, though some are allowed here, such as Co on TiC. The angle was not scored, and the height is unchecked. Those six are all on the rock salt structure. Two that were found later, Cu on Mo₂C and Ag on Ti₂SnC, were missed by 0.1 and 0.2 J/m². The second was calculated to wet fully, so its value is just twice silver's surface energy. The other structures are unchecked, as are films of Sb, Bi and compounds.", "properties": {"work of adhesion": {"bar": "missed, with an error in a change of 1.30 J/m² where at most 0.45 was allowed, on 4 independent changes where 8 were needed", "least_change_taken_as_resolved": "1.5 J/m²"}}}, "warnings": ["This method makes chromium far too magnetic, with 2.4 to 2.8 μB inside test films and a lattice constant of 2.945 Å in our DFT code, and 2.7 μB and 2.950 Å for the crystal in VASP, against a measured 0.62 μB and 2.884 Å (as quoted by Harris-Lee et al. 2021, arXiv:2103.02532). Held nonmagnetic, in cells of other strains, its surface energy was a quarter higher, and its work to part about 0.1 J/m² higher on three oxides and 1.0 higher on one nitride. So its values needn't be real chromium's.", "The pair was screened for reactions by a potential with no spin, which can miss this metal's."], "caution": "Some of these results are doubtful; see the notes after them.", "work_of_adhesion_J_per_m2": 3.29, "work_to_part_J_per_m2": 3.29, "work_to_part_before_sides_relax_J_per_m2": 3.72, "work_to_part_by_PET_MAD_J_per_m2": 3.46, "given_back_as_sides_relax_J_per_m2": {"film": 0.35, "ceramic": 0.08}, "contact_angle_degrees": 87, "metal_surface_energy_J_per_m2": 3.13, "ceramic_surface_energy_mean_of_both_faces_J_per_m2": 2.87, "first_layer_above_highest_ceramic_atom_angstrom": 1.83, "first_layer_to_nearest_ceramic_atom": {"Cr–Ti": {"least_angstrom": 2.33, "mean_angstrom": 2.75, "film_atoms": 14, "film_atoms_near_the_least": 6, "near_means_within_angstrom": 0.35}, "Cr–N": {"least_angstrom": 2.1, "mean_angstrom": 3.42, "film_atoms": 14, "film_atoms_near_the_least": 1, "near_means_within_angstrom": 0.35}}, "in_the_top_angstrom_of_a_cell_of_the_bare_face": "1 Ti", "area_angstrom2": 84.1, "film_principal_strains": [0.0453, -0.0631], "angle_as_laid_between_film_shortest_in_plane_bond_and_face_shortest_repeat_degrees": 34.7, "k_mesh": [3, 3, 1], "crystals": ["Ti₂N is indexed in P42/mnm, with a = 4.925 Å, c = 3.019 Å, as DFT relaxed it. It started from the Crystallography Open Database's entry 1100031, which PET-MAD relaxed first."], "structure_relaxed_by_PET_MAD": {"cell_angstrom": [[-6.965, 6.037, 0.0], [-6.965, -6.037, 0.0], [0.0, 0.0, 28.206]], "elements": ["Ti", "Ti", "Ti", "Ti", "N", "N", "N", "N", "Ti", "Ti", "Ti", "Ti", "Ti", "Ti", "Ti", "Ti", "N", "N", "N", "N", "Ti", "Ti", "Ti", "Ti", "Ti", "Ti", "Ti", "Ti", "Ti", "Ti", "Ti", "Ti", "Ti", "Ti", "Ti", "Ti", "N", "N", "N", "N", "N", "N", "N", "N", "Ti", "Ti", "Ti", "Ti", "Ti", "Ti", "Ti", "Ti", "N", "N", "N", "N", "Ti", "Ti", "Ti", "Ti", "Ti", "Ti", "Ti", "Ti", "N", "N", "N", "N", "Ti", "Ti", "Ti", "Ti", "Cr", "Cr", "Cr", "Cr", "Cr", "Cr", "Cr", "Cr", "Cr", "Cr", "Cr", "Cr", "Cr", "Cr", "Cr", "Cr", "Cr", "Cr", "Cr", "Cr", "Cr", "Cr", "Cr", "Cr", "Cr", "Cr", "Cr", "Cr", "Cr", "Cr", "Cr", "Cr", "Cr", "Cr", "Cr", "Cr", "Cr", "Cr", "Cr", "Cr", "Cr", "Cr", "Cr", "Cr", "Cr", "Cr", "Cr", "Cr", "Cr", "Cr", "Cr", "Cr", "Cr", "Cr", "Cr", "Cr"], "positions_angstrom": [[-3.482, 3.016, 5.5], [-3.482, -0.002, 5.5], [-10.447, -0.002, 5.5], [-10.447, 3.016, 5.5], [-10.449, -1.511, 6.791], [-3.484, 1.507, 6.791], [-10.449, 1.507, 6.791], [-3.484, -1.511, 6.791], [-5.59, 4.526, 6.793], [-5.59, 1.507, 6.793], [-5.59, -4.53, 6.793], [-5.59, -1.511, 6.793], [-8.343, -1.511, 6.791], [-8.343, -4.53, 6.791], [-8.343, 1.508, 6.791], [-8.343, 4.526, 6.791], [-6.966, -3.02, 6.722], [-6.966, 6.035, 6.722], [-6.966, -0.002, 6.722], [-6.966, 3.017, 6.722], [-3.483, 3.017, 8.202], [-3.483, -0.001, 8.202], [-10.448, -0.001, 8.202], [-10.448, 3.017, 8.202], [-6.966, -3.019, 8.864], [-0.001, -0.0, 8.864], [-6.966, -0.0, 8.864], [-6.966, 3.018, 8.864], [-9.032, -1.509, 10.272], [-2.067, 1.509, 10.272], [-9.032, 1.509, 10.272], [-2.067, -1.509, 10.272], [-11.863, -1.509, 10.272], [-4.898, 1.509, 10.272], [-11.863, 1.509, 10.272], [-4.898, -1.509, 10.272], [-6.965, -1.509, 10.272], [-6.965, -4.528, 10.272], [-6.965, 1.509, 10.272], [-6.965, 4.528, 10.272], [-3.482, 3.019, 10.272], [-3.482, 0.0, 10.272], [-10.447, 0.0, 10.272], [-3.482, -3.019, 10.272], [-6.972, -3.015, 11.727], [-6.993, 6.042, 11.735], [-6.964, -0.003, 11.728], [-6.975, 3.019, 11.684], [-3.435, 3.028, 12.33], [-3.429, 0.013, 12.325], [-10.384, -0.01, 12.309], [-10.375, 2.999, 12.31], [-10.408, -1.495, 13.683], [-3.447, 1.519, 13.749], [-10.392, 1.501, 13.663], [-3.415, -1.534, 13.694], [-5.579, 4.542, 13.923], [-5.533, 1.56, 13.847], [-5.56, -4.565, 13.801], [-5.492, -1.512, 13.741], [-8.272, -1.498, 14.02], [-8.346, -4.465, 13.947], [-8.261, 1.474, 14.083], [-8.318, 4.486, 13.948], [-6.896, -3.011, 13.864], [-6.997, 6.049, 13.883], [-6.866, -0.002, 13.88], [-6.94, 3.017, 13.686], [-3.497, 3.083, 15.095], [-3.562, -0.053, 15.094], [-10.453, 0.028, 15.02], [-10.469, 2.97, 15.077], [-13.518, 3.037, 15.906], [-9.824, 1.497, 16.958], [-13.376, 5.956, 15.962], [-14.285, 0.177, 15.94], [-10.866, -1.244, 16.996], [-15.744, -1.917, 16.763], [-18.832, 2.123, 16.843], [-15.468, 5.288, 16.633], [-11.656, 4.071, 16.922], [-7.493, 1.947, 16.708], [-15.689, 2.708, 16.783], [-12.208, 1.105, 16.655], [-16.745, 0.478, 17.136], [-13.19, -1.672, 16.708], [-15.867, 4.068, 18.77], [-11.892, 2.381, 18.637], [-14.814, 6.614, 18.619], [-16.861, 1.556, 18.841], [-12.842, -0.262, 18.636], [-10.771, 4.973, 18.765], [-13.83, -2.881, 18.698], [-13.514, 4.413, 18.431], [-9.375, 2.835, 18.699], [-19.344, 0.898, 18.605], [-14.357, 1.85, 18.45], [-10.36, 0.177, 18.738], [-15.196, -0.668, 18.664], [-18.345, 3.564, 18.747], [-13.842, 3.195, 20.623], [-9.862, 1.47, 20.623], [-12.847, 5.782, 20.623], [-14.837, 0.607, 20.623], [-10.858, -1.118, 20.623], [-15.832, -1.98, 20.623], [-18.817, 2.332, 20.623], [-15.335, 5.351, 20.623], [-11.355, 3.626, 20.623], [-7.375, 1.901, 20.623], [-16.33, 2.764, 20.623], [-12.35, 1.039, 20.623], [-17.325, 0.176, 20.623], [-13.345, -1.549, 20.623], [-15.832, 4.057, 22.706], [-11.852, 2.332, 22.706], [-14.837, 6.644, 22.706], [-16.827, 1.47, 22.706], [-12.847, -0.255, 22.706], [-10.858, 4.92, 22.706], [-13.842, -2.842, 22.706], [-13.345, 4.488, 22.706], [-9.365, 2.764, 22.706], [-19.315, 1.039, 22.706], [-14.34, 1.901, 22.706], [-10.36, 0.176, 22.706], [-15.335, -0.686, 22.706], [-18.32, 3.626, 22.706]]}, "structure_relaxed_by_DFT": {"cell_angstrom": [[-6.965, 6.037, 0.0], [-6.965, -6.037, 0.0], [0.0, 0.0, 28.206]], "elements": ["Ti", "Ti", "Ti", "Ti", "N", "N", "N", "N", "Ti", "Ti", "Ti", "Ti", "Ti", "Ti", "Ti", "Ti", "N", "N", "N", "N", "Ti", "Ti", "Ti", "Ti", "Ti", "Ti", "Ti", "Ti", "Ti", "Ti", "Ti", "Ti", "Ti", "Ti", "Ti", "Ti", "N", "N", "N", "N", "N", "N", "N", "N", "Ti", "Ti", "Ti", "Ti", "Ti", "Ti", "Ti", "Ti", "N", "N", "N", "N", "Ti", "Ti", "Ti", "Ti", "Ti", "Ti", "Ti", "Ti", "N", "N", "N", "N", "Ti", "Ti", "Ti", "Ti", "Cr", "Cr", "Cr", "Cr", "Cr", "Cr", "Cr", "Cr", "Cr", "Cr", "Cr", "Cr", "Cr", "Cr", "Cr", "Cr", "Cr", "Cr", "Cr", "Cr", "Cr", "Cr", "Cr", "Cr", "Cr", "Cr", "Cr", "Cr", "Cr", "Cr", "Cr", "Cr", "Cr", "Cr", "Cr", "Cr", "Cr", "Cr", "Cr", "Cr", "Cr", "Cr", "Cr", "Cr", "Cr", "Cr", "Cr", "Cr", "Cr", "Cr", "Cr", "Cr", "Cr", "Cr", "Cr", "Cr"], "positions_angstrom": [[-3.482, 3.016, 5.5], [-3.482, -0.002, 5.5], [-10.447, -0.002, 5.5], [-10.447, 3.016, 5.5], [-10.449, -1.511, 6.791], [-3.484, 1.507, 6.791], [-10.449, 1.507, 6.791], [-3.484, -1.511, 6.791], [-5.59, 4.526, 6.793], [-5.59, 1.507, 6.793], [-5.59, -4.53, 6.793], [-5.59, -1.511, 6.793], [-8.343, -1.511, 6.791], [-8.343, -4.53, 6.791], [-8.343, 1.508, 6.791], [-8.343, 4.526, 6.791], [-6.966, -3.02, 6.722], [-6.966, 6.035, 6.722], [-6.966, -0.002, 6.722], [-6.966, 3.017, 6.722], [-3.483, 3.017, 8.202], [-3.483, -0.001, 8.202], [-10.448, -0.001, 8.202], [-10.448, 3.017, 8.202], [-6.966, -3.019, 8.864], [-0.001, -0.0, 8.864], [-6.966, -0.0, 8.864], [-6.966, 3.018, 8.864], [-9.032, -1.509, 10.272], [-2.067, 1.509, 10.272], [-9.032, 1.509, 10.272], [-2.067, -1.509, 10.272], [-11.863, -1.509, 10.272], [-4.898, 1.509, 10.272], [-11.863, 1.509, 10.272], [-4.898, -1.509, 10.272], [-6.965, -1.509, 10.272], [-6.965, -4.528, 10.272], [-6.965, 1.509, 10.272], [-6.965, 4.528, 10.272], [-3.482, 3.019, 10.272], [-3.482, 0.0, 10.272], [-10.447, 0.0, 10.272], [-3.482, -3.019, 10.272], [-6.972, -3.02, 11.727], [-6.969, 6.044, 11.666], [-6.955, -0.008, 11.687], [-6.962, 3.012, 11.673], [-3.497, 3.01, 12.329], [-3.496, -0.005, 12.346], [-10.46, -0.004, 12.314], [-10.452, 3.023, 12.327], [-10.448, -1.497, 13.698], [-3.499, 1.514, 13.745], [-10.459, 1.488, 13.695], [-3.496, -1.524, 13.749], [-5.598, 4.528, 13.842], [-5.62, 1.52, 13.892], [-5.607, -4.554, 13.808], [-5.598, -1.526, 13.818], [-8.339, -1.48, 13.804], [-8.359, -4.572, 13.808], [-8.346, 1.512, 13.772], [-8.339, 4.517, 13.887], [-6.99, -3.04, 13.911], [-6.97, 6.012, 13.743], [-6.96, 0.01, 13.817], [-6.974, 3.025, 13.761], [-3.467, 3.057, 15.051], [-3.504, -0.005, 15.088], [-10.445, -0.008, 15.051], [-10.439, 2.973, 15.047], [-14.148, 2.967, 16.006], [-10.181, 1.29, 17.21], [-13.23, 5.652, 16.449], [-15.114, 0.352, 16.8], [-11.155, -1.391, 17.149], [-16.161, -2.12, 17.091], [-19.064, 2.035, 16.992], [-15.706, 5.037, 16.906], [-11.795, 3.483, 17.079], [-7.797, 1.705, 16.875], [-16.516, 2.424, 17.217], [-12.559, 0.836, 16.826], [-17.691, -0.087, 17.406], [-13.589, -1.808, 16.905], [-16.131, 3.83, 19.167], [-12.156, 2.092, 19.141], [-15.14, 6.406, 19.071], [-17.106, 1.236, 19.218], [-13.143, -0.487, 19.069], [-11.157, 4.658, 19.228], [-14.137, -3.082, 19.077], [-13.692, 4.268, 19.006], [-9.664, 2.544, 19.163], [-19.682, 0.803, 19.092], [-14.564, 1.655, 19.046], [-10.66, -0.07, 19.16], [-15.587, -0.919, 19.131], [-18.619, 3.365, 19.147], [-14.138, 2.953, 21.219], [-10.158, 1.228, 21.219], [-13.143, 5.54, 21.219], [-15.133, 0.366, 21.219], [-11.153, -1.359, 21.219], [-16.128, -2.222, 21.219], [-19.113, 2.09, 21.219], [-15.631, 5.109, 21.219], [-11.651, 3.384, 21.219], [-7.671, 1.659, 21.219], [-16.626, 2.522, 21.219], [-12.646, 0.797, 21.219], [-17.621, -0.066, 21.219], [-13.641, -1.79, 21.219], [-16.128, 3.815, 23.301], [-12.148, 2.09, 23.301], [-15.133, 6.403, 23.301], [-17.123, 1.228, 23.301], [-13.143, -0.497, 23.301], [-11.153, 4.678, 23.301], [-14.138, -3.084, 23.301], [-13.641, 4.247, 23.302], [-9.661, 2.522, 23.302], [-19.611, 0.797, 23.302], [-14.636, 1.659, 23.302], [-10.656, -0.066, 23.302], [-15.631, -0.928, 23.302], [-18.616, 3.384, 23.302]]}, "notes_on_the_results": {"warnings": ["The first layer has been pulled out of shape. For 1 of its 14 Cr, the nearest atom of the film's other layers is 3.30 Å away, against 2.50 Å as it was laid. Parting the film just behind that layer wasn't calculated.", "Some of the ceramic's atoms have moments in the joined cell, so its bare slab was relaxed with spin too, from those moments. That lowered it by 0.17 J/m², with moments that ended at up to 0.36 μB. The work to part allows for this, though only roughly, since the two cells' moments needn't be arranged alike. The ceramic's surface energy doesn't."]}, "run_times": ["search of a film's placings with PET-MAD (128 atoms): 105 s on 16 vCPUs (AMD EPYC).", "r²SCAN+rVV10 relaxation of a slab in our DFT code (128 atoms): 4,040 s on 60 vCPUs (Intel Xeon).", "r²SCAN+rVV10 relaxation of a slab in our DFT code, 6 runs (56 to 72 atoms): 78 to 2,274 s each on 16 vCPUs (AMD EPYC, Intel Xeon)."]}